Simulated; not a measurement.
{"film": "amorphous InGaZnO₄ of low density (4.75 g/cm³)", "defect": "one added H", "method": "Plane-wave PAW DFT in VASP 6.6.1, with the potentials In_d, Ga_d_GW, Zn, O and H, at 450 eV, in a periodic amorphous cell of about 72 metal atoms, made self-consistent at the one k-point (¼, ¼, ¼). Each run begins with a rough one in PBEsol, which in a charged cell gives a BRMIX warning, as it starts from neutral atoms. Every run is a single point at a structure that r²SCAN relaxed in our DFT code, in a cell that a learned potential had quenched. A defect's structure is a minimum from a search about one site. It needn't be the lowest there, nor its charge the stable one. The cell has one defect for about 100 O, and a uniform background cancels any charge. Its O are matched to the perfect film's by the least movement, which also names any vacant site, and a distance from the defect is from the nearest of that site and its H. r²SCAN and LAK are meta-GGAs, and HSE06 is a screened hybrid. A shift is a core electron's binding energy, as XPS sees it, less its element's mean in the perfect cell. An initial-state shift has no hole, and is that of the depth of r²SCAN's 1s level, for the metals too. A shift with the hole comes from the cost in total energy of taking an electron from one atom's O 1s, In 3d, Ga 2p or Zn 2p shell and out of the cell, while the valence electrons relax, without spin, and the atoms and the other core electrons are held. That cost less the 1s level's depth is set against its mean over eight O, or two atoms of that metal, drawn at random from the perfect cell, and the difference is added to the initial-state shift. A defect's cell is aligned with the perfect one on the levels of the half of the atoms that lie furthest from the defect. The atoms described are any hydroxyl's O, the nearest metal to any H on metal and, where electrons are trapped, the nearby metal or pair of metals whose spheres gain most s electrons in r²SCAN. Beside an H, those must also match the metals that hold the electrons in our DFT code. If that leaves no O or no metal, the most changed one is added, which is that within 4 Å whose 1s level the defect moves most, up or down. In, Ga and Zn count as bonded to O within 2.65, 2.35 and 2.5 Å, and to H within 2.45, 2.2 and 2.25, and H to O within 1.3.", "film's_making": "The film is modelled by 8 cubic, periodic and stoichiometric cells of 168 atoms, with no surface and no hydrogen of their own. A learned potential cooled each from a melt, at 10 K/ps from 1,900 to 700 K, in a swollen box that it then released, which left it less dense, with wider voids. r²SCAN relaxed the cells to zero pressure, though a cube keeps a shear stress of about 1 GPa, and aged them: it put a vacancy (neutral, and +2) or a proton at each O, or a hydride beside each metal atom, relaxed, undid that and relaxed again, and kept any form that was over 0.04 eV lower with no O–O or metal–metal bond. A wider search can still find lower ones. A sputtered or ALD film isn't made so, and its structure may differ.", "known_errors": "An initial-state shift can have the wrong sign beside a defect: in our first 450 or so defects, r²SCAN's hole added 0.4 to 1.0 eV at a hydroxyl, and took 0.3 to 1.0 eV from a metal with trapped electrons, 0.2 ± 0.1 from a hydride's metal and 0.1 ± 0.2 from an O beside a vacancy. Beside a charged defect that was alone, with no free carriers, the shifts would be roughly 0.2 eV higher for each positive charge and lower for each negative one, which can be 100% of them, and that isn't added. The few drawn atoms leave the zero of the shifts with a hole unsure by about 0.04 eV, or 8% of a shift of 0.5 eV. In five defects' cells, a cutoff of 600 eV or four k-points moved r²SCAN's shifts by at most 0.01 eV, or 2% of their mean size. Between gases, such shifts were within about 5% of those of PySCF with all electrons, though each metal had only two or three gases. No larger cell was tried, and no second code has repeated a film.", "lab_check": "Against hydroxyls' measured O 1s shifts in eight crystalline hydroxides and oxyhydroxides, r²SCAN's were 14% (0.16 eV) off on average, mostly too small, which passes our bar of 25%. LAK's and HSE06's were 12% off. In amorphous InGaZnO₄, ZnGa₂O₄ and ZnAl₂O₄, seven separations of O 1s from a metal's line, less the same in that metal's own oxide, were 92% (0.23 eV) off in r²SCAN, which misses that bar, though the sources themselves scatter by 0.1 to 0.3 eV. The shifts of metal–metal bonds in GaSe and InSe had the right sign and were 33% too small, but are too few for a test. No shift at a vacancy or a hydride was checked.", "series": "XPS shifts: added H atoms in amorphous InGaZnO₄ of low density (4.75 g/cm³)", "cell": {"name": "cell 2, site 127", "atoms_with_no_defect": "In24 Ga24 Zn24 O96", "side_Å": 13.91, "film's_density_g/cm³": 4.75}, "charge": "−1", "hydrogen_is": "a hydroxyl", "atoms_within_4_Å_of_the_defect_or_described_below,_by_their_numbers_in_this_cell,_xyz_in_Å": "H 168: 0.00 0.00 0.00; O 134: -0.22 -0.60 0.76; O 100: 0.24 0.95 -1.42; Zn 53: 0.95 -2.18 0.31; Zn 68: -0.11 0.62 2.34; Zn 69: -2.28 -0.63 0.67; Zn 66: 2.20 0.24 -1.19; Ga 46: -1.28 0.22 -2.24; O 157: 2.39 -0.97 0.29; O 96: -2.50 0.46 -0.87; In 10: -1.70 2.24 -0.01; O 94: -1.96 1.09 1.83; O 127: -1.23 -1.64 -2.39; O 76: 0.11 3.27 0.19; O 119: 2.86 2.01 -0.31; O 161: 1.24 2.04 2.81; In 13: 1.36 3.12 -1.50; O 86: -0.17 -3.65 0.81; O 89: 1.39 -3.18 -1.51; Ga 36: 0.42 -2.41 -2.89; O 145: -2.80 -2.45 0.95; Zn 57: 2.23 0.26 -3.51", "about_this_form": ["A wider search in r²SCAN has since found a lower form at this site and charge.", "In r²SCAN this form's highest filled level lies over the conduction edge or within 0.3 eV of it, so in a larger cell the band may take its electrons.", "Its H is bonded as at charge +1, and metals nearby trap the two further electrons. Except in Ga-rich films with no In, such forms nearly always lie over their site's form at +1 in HSE06, even with the Fermi level at the conduction edge."], "atoms": [{"line": "O 1s of atom 134", "is": "a hydroxyl's O", "neighbours_(and_how_many_O_each_metal_has)": "Zn at 2.00 Å (4 O), Zn at 2.01 Å (4 O), Zn at 2.06 Å (4 O); H at 0.998 Å", "from_the_defect_Å": 1.0, "in_the_perfect_film": "Zn at 1.95 Å (4 O), Zn at 1.99 Å (4 O), Zn at 2.00 Å (4 O), Zn at 2.03 Å (4 O)", "moved_from_there_Å": 0.34, "initial-state_shift_in_r²SCAN_eV": 0.51, "of_which_the_change_from_the_perfect_film_eV": 0.56, "shift_with_the_hole_eV": {"r²SCAN": 1.01, "LAK": 1.09, "HSE06": 0.98}}, {"line": "Zn 2p of atom 66", "is": "a metal with a share of the trapped electrons", "neighbours": "O at 1.92, 2.09 and 2.09 Å; nearest metal Zn at 2.32 Å", "from_the_defect_Å": 2.51, "in_the_perfect_film": "O at 1.90, 1.98, 1.99 and 2.02 Å; nearest metal Zn at 2.76 Å", "moved_from_there_Å": 1.17, "s_electrons_gained_in_r²SCAN": 0.11, "initial-state_shift_in_r²SCAN_eV": 0.37, "of_which_the_change_from_the_perfect_film_eV": 0.24, "shift_with_the_hole_eV": {"r²SCAN": -0.43, "LAK": -0.44, "HSE06": -0.57}}, {"line": "Zn 2p of atom 57", "is": "a metal with a share of the trapped electrons", "neighbours": "O at 1.92 and 2.02 Å; nearest metal Zn at 2.32 Å", "from_the_defect_Å": 4.16, "in_the_perfect_film": "O at 1.86, 1.89 and 1.90 Å; nearest metal Ga at 2.96 Å", "moved_from_there_Å": 0.83, "s_electrons_gained_in_r²SCAN": 0.1, "initial-state_shift_in_r²SCAN_eV": 0.42, "of_which_the_change_from_the_perfect_film_eV": -0.32, "shift_with_the_hole_eV": {"r²SCAN": -0.33, "LAK": -0.35, "HSE06": -0.45}}], "other_atoms_within_4_Å": {"columns": "the atom (and its neighbours), its distance from the defect in Å, its initial-state shift in r²SCAN, and the change in that from the perfect film, in eV", "rows": ["O 100 (InGaZn, was InGaZn2) 1.73 -0.40 -0.99", "Zn 53 (4 O) 2.40 0.13 -0.08", "Zn 68 (4 O) 2.43 0.06 0.14", "Zn 69 (4 O) 2.46 0.12 0.04", "Ga 46 (4 O) 2.59 -0.27 -0.39", "O 157 (InZn2) 2.60 -0.39 -0.02", "O 96 (InGaZn) 2.69 -0.66 -0.37", "In 10 (5 O) 2.81 -0.41 -0.12", "O 94 (InZn3) 2.89 0.07 -0.04", "O 127 (InGa2) 3.15 0.12 -0.16", "O 76 (In3) 3.28 -0.33 -0.36", "O 119 (InGaZn2) 3.51 0.36 -0.45", "O 161 (GaZn3) 3.69 0.29 -0.08", "In 13 (6 O) 3.72 -0.16 -0.19", "O 86 (InGaZn) 3.74 0.01 0.03", "O 89 (In2GaZn) 3.78 0.23 0.09", "Ga 36 (4 O) 3.79 0.05 -0.01", "O 145 (GaZn2) 3.84 0.60 0.02"]}, "initial-state_shifts_in_r²SCAN_of_the_cell's_95_O_other_than_a_hydroxyl's": {"mean_change_from_the_perfect_film_of_the_11_within_4_Å_eV": -0.21, "greatest_eV": {"here": 1.24, "at_the_same_sites_in_the_perfect_film": 1.26}, "number_over_+0.8_eV": {"here": 2, "at_the_same_sites_in_the_perfect_film": 3}}, "rough_addition_to_the_shifts_beside_the_defect_if_it_were_alone,_with_no_background_or_free_carriers,_as_a_point_charge_in_the_film's_calculated_static_permittivity_eV": -0.3, "mean_seconds_for_one_hole_on_16_vCPUs,_with_the_last_two_starting_from_r²SCAN's_orbitals": {"the start in PBEsol": 234, "r²SCAN": 351, "LAK": 470, "HSE06": 2143}, "run_times": ["r²SCAN ground state, with core levels and field gradients, in VASP, 2 runs (168 to 169 atoms): 542 to 680 s each on 16 vCPUs (AMD EPYC, Intel Xeon).", "single points with a core hole in r²SCAN, then LAK, then HSE06, in VASP, 3 runs (169 atoms): 2,515 to 3,621 s each on 16 vCPUs (AMD EPYC, Intel Xeon).", "LAK ground state, with core levels and field gradients, in VASP (169 atoms): 977 s on 16 vCPUs (AMD EPYC).", "HSE06 ground state, with core levels and field gradients, in VASP (169 atoms): 2,174 s on 16 vCPUs (AMD EPYC)."]}